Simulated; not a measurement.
{"formula": "La8Ga2Si", "space_group": "C2/m", "property": "plasma frequency and Fermi velocity", "method": {"name": "r²SCAN", "program": "The DFT code and BoltzTraP2 26.3.1", "known_error": "In our tests on 28 metals, its plasma frequencies missed the measured ones by 13% in the median and were mostly too high, most of all in the magnets Fe and FeSn, at 1.7 and 2.6 times the measured."}, "notes": ["BoltzTraP2 interpolated the bands from 4016 irreducible k-points. The sums over the Fermi surface are at 300 K, without spin–orbit coupling. The plasma frequency is Drude's, unscreened. All electrons are taken to have one mean free path λ, which isn't calculated. Correlations that make electrons heavier are left out."], "structure": {"cell": {"a": 19.135, "b": 5.181, "c": 7.152, "beta": 108.87}, "sites": [["La", "4i", 0.0887, 0, 0.4592], ["La", "4i", 0.158, 0, 0.9726], ["La", "4i", 0.2906, 0, 0.6884], ["La", "4i", 0.4948, 0, 0.2297], ["Ga", "4i", 0.3277, 0, 0.2785], ["Si", "2a", 0, 0, 0]], "relaxed_in": "r²SCAN", "starting_structure": "a calculated one from the Alexandria database"}, "values": {"plasma_frequency_eV": 2.16, "rms_fermi_velocity_1e5_m_per_s": 2.43, "resistivity_times_mean_free_path_1e-16_ohm_m2": 27.9, "lowest_plasma_frequency_eV": 2.03, "highest_plasma_frequency_eV": 2.37, "resistivity_times_mean_free_path_along_best_axis_1e-16_ohm_m2": 25.2, "resistivity_times_mean_free_path_along_worst_axis_1e-16_ohm_m2": 29.7}, "ground_state": {"method": "r²SCAN", "program": "dft", "energy_above_hull_meV_per_atom": 47, "magnetic_order": "none"}, "notes_on_the_results": {"notes": ["The plasma frequency is 2.37 eV at 9° from a, 2.07 along b and 2.03 at 9° from the normal to the ab plane, with a root mean square of 2.16. On their own k-mesh, these sums have 0.93 states per eV and atom at the Fermi level.", "The resistivity times λ is 25.2 × 10⁻¹⁶ Ω m² at 16° from a, 29.1 along b and 29.7 at 16° from the normal to the ab plane, with a harmonic mean of 27.9."]}, "run_times": {"this_property": ["r²SCAN single point with band energies, 10 runs (11 atoms, 144 k-points): from 21 s (bands at 70 k-points) to 1.8 min (bands at 2,008 k-points) on 16 vCPUs (AMD EPYC), summing to 8.6 min.", "BoltzTraP2, band interpolation and Boltzmann transport, 4 runs (11 atoms, 8 bands): from 2 s (70 irreducible k-points) to 8 s (1,403 irreducible k-points) on 4 vCPUs (AMD EPYC), summing to 16 s.", "BoltzTraP2, band interpolation and Boltzmann transport (11 atoms, 8 bands, 4,016 irreducible k-points): 37 s on 32 vCPUs (Intel Xeon).", "Together these used 2.6 vCPU-hours."]}}